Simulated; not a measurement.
{"material": "amorphous SiO₂/largely crystalline HfO₂ with an oxide layer of 50% Ge and 50% La", "family": "dipole layers between amorphous silica and largely crystalline hafnia", "design": {"dopant": "Ge", "codopant": "La", "share": 50}, "added_cations_1e14_per_cm2": {"Ge": 3.63, "La": 3.63}, "method": "Learned potentials made this structure. NEP89 quenched the two films, and PET-MAD relaxed them, and then, with every mass set to 25 u, melted the middle of the stack at 5000 K, held it at 3200 K for 4.5 ps, cooled it to 1400 K in 9 ps and then to 100 K, and relaxed it. r²SCAN at 500 eV (PAW, Γ point, dipole correction) then relaxed it for up to 12 steps, towards 0.12 eV/Å. Atoms tagged 0 stayed where the potentials put them, and those tagged 2 moved as one body. The undoped stacks' and crystalline oxides' values were calculated beforehand in the DFT code, with the same PAW files. A threshold shift is the vacuum step of a blank, which is the same stack with a layer of HfO₂, less this stack's.", "check_against_measurements": "This method missed its check: for six elements, differences between mean shifts were 0.32 V off, where 0.25 was allowed and predicting no change gives 0.44. That supports a large change's direction, and not its size. The other quantities are unchecked. No measured shift was compared for Ge.", "limits": "There is no silicon channel, gate metal or fixed charge, and the layer was put at the interface by hand. The potentials have no explicit long-range electrostatics. PET-MAD's energies favour large dipoles more than r²SCAN's do, so it probably exaggerates differences between layers. The slab's free faces can set its gap. The melt's height is fixed by an assumed volume for each oxide, which the added thickness mostly repeats.", "note": "This is one small glass. Its step scatters from glass to glass by 0.6 to 1.2 V, depending on the layer, so only the mean of many is a prediction. A state's shares are as the DFT code divides it among the atoms, and another division would give other shares.", "zero_of_the_shifts": "The blank only adds HfO₂ to HfO₂, which should shift nothing, yet its vacuum step lies 0.26 ± 0.05 V from that of the stack with no layer, for an unknown cause. So the zero of these shifts is unsure by about that much, and those from the blank were mostly more negative than the measured ones.", "threshold_shift_of_all_cells_V": {"mean": -0.325, "standard_error": 0.071, "cells": 128, "mean_from_the_stack_with_no_layer": -0.06}, "r2SCAN": {"vacuum_step_hafnia_less_silica_eV": -1.193, "slab_gap_eV": 3.74, "highest_filled_state_shares": {"O": 0.94, "Si": 0.02, "Hf": 0.01, "Ge": 0.0, "La": 0.03}, "lowest_empty_state_shares": {"O": 0.59, "Si": 0.01, "Hf": 0.1, "Ge": 0.26, "La": 0.05}, "threshold_shift_V": -0.102, "largest_force_left_eV_per_angstrom": 0.144, "dopants": {"Ge": {"effective_coordination_number": 4.16, "oxygen_bond_angstrom": 1.775, "share_of_its_oxygens_on_Si": 0.36, "share_of_its_oxygens_on_Hf": 0.5}, "La": {"effective_coordination_number": 4.5, "oxygen_bond_angstrom": 2.377, "share_of_its_oxygens_on_Si": 0.28, "share_of_its_oxygens_on_Hf": 0.56}}, "Si_O_Si_bridges": 42, "oxygens_on_one_Si": 12, "O_O_bonds": 0}, "structure_from_the_learned_potentials": {"cell_angstrom": [10.5, 10.5, 29.0], "elements": "O O Si O O O O Si O O O Si O O O Si O Si Si O O O O O O O Si O Si Si O O O Si O O Si O Si O Si O O O O Si O O Si O Si O O O O Si O O Si O O Si Si O O Si Si O Si Si O O O O Hf O O O O O O O O O Hf Hf O Hf Hf O O Hf O Hf O O O Hf O Hf Hf O O O O O O Hf Hf O O O Hf Hf O O Hf O Hf O O Hf O O O Hf O O O O Hf Hf O Hf O O O Hf O O O O Hf Hf O Ge O Ge Ge La O O O O O Ge La O O La O O O O La O", "tags": "1000100110000110010010110010011010101111100110011111001110000100111100112212111222122212111221121121212122212211121212112222122111122211211121211111111111111111111111", "positions_angstrom": [[6.437, 9.188, 9.823], [10.329, 9.98, 5.389], [3.38, 1.358, 6.092], [6.757, 5.049, 8.286], [0.608, 9.498, 10.011], [6.169, 8.656, 5.589], [4.841, 9.188, 7.771], [8.412, 10.012, 14.872], [3.505, 7.262, 11.898], [3.032, 5.545, 5.164], [8.821, 7.913, 5.465], [7.364, 7.682, 6.132], [7.902, 3.769, 6.317], [0.193, 8.62, 12.549], [2.956, 2.273, 10.298], [0.332, 0.782, 6.208], [10.494, 8.426, 7.498], [4.07, 2.115, 9.124], [10.331, 9.633, 8.587], [9.469, 2.91, 8.313], [8.343, 7.451, 10.225], [4.723, 3.605, 8.913], [5.114, 5.855, 10.294], [5.098, 0.883, 9.552], [10.488, 4.592, 6.609], [1.016, 7.548, 5.198], [10.015, 3.804, 9.563], [3.54, 8.05, 5.826], [9.413, 3.357, 6.753], [3.672, 8.886, 11.685], [6.503, 3.72, 10.76], [0.295, 0.471, 7.811], [10.227, 2.907, 10.864], [10.304, 8.426, 5.867], [4.89, 9.47, 12.514], [1.853, 0.997, 5.772], [0.792, 9.775, 11.621], [9.416, 7.094, 14.13], [3.079, 2.97, 11.792], [8.939, 4.954, 9.886], [0.148, 2.284, 12.296], [9.912, 2.078, 5.885], [6.963, 6.157, 5.829], [7.797, 5.715, 12.166], [0.881, 4.562, 9.082], [3.625, 4.202, 5.93], [1.872, 6.428, 7.33], [2.356, 9.764, 12.019], [7.744, 8.507, 9.174], [3.834, 9.086, 10.078], [5.822, 4.59, 9.535], [0.134, 0.687, 12.077], [3.558, 1.579, 7.699], [3.666, 2.724, 5.241], [3.143, 4.602, 11.563], [5.032, 9.752, 9.263], [4.309, 2.389, 12.602], [4.324, 0.111, 5.625], [2.386, 6.914, 5.846], [5.187, 4.408, 6.298], [7.48, 7.823, 7.732], [0.132, 7.088, 13.072], [4.714, 9.126, 6.17], [2.556, 3.998, 7.154], [1.376, 6.34, 13.749], [8.837, 6.124, 10.989], [4.177, 5.832, 11.658], [1.672, 2.79, 12.654], [6.7, 4.818, 6.675], [1.29, 4.928, 7.566], [10.264, 6.267, 11.698], [8.763, 9.739, 8.953], [6.448, 5.734, 23.772], [1.198, 8.488, 22.011], [2.858, 3.263, 18.526], [1.189, 5.76, 21.82], [9.882, 2.881, 16.309], [0.7, 8.022, 16.287], [6.873, 3.239, 13.559], [4.701, 8.49, 21.999], [4.7, 0.515, 21.814], [6.448, 0.484, 23.767], [3.269, 5.638, 15.879], [2.945, 5.735, 23.765], [9.95, 9.608, 22.308], [8.196, 1.771, 23.404], [5.06, 0.837, 15.206], [8.196, 7.02, 23.401], [1.284, 0.518, 19.666], [2.895, 9.765, 20.192], [2.999, 4.509, 20.214], [4.698, 1.772, 23.398], [4.696, 3.238, 22.009], [4.666, 0.164, 19.556], [6.449, 4.63, 20.244], [9.947, 8.172, 23.836], [6.654, 2.88, 16.644], [8.013, 0.553, 19.69], [6.445, 8.175, 23.823], [4.722, 5.831, 19.716], [4.697, 7.025, 23.393], [10.313, 5.418, 16.563], [6.445, 2.925, 23.832], [8.565, 2.313, 18.872], [1.193, 3.236, 22.008], [9.944, 5.731, 23.772], [8.203, 8.485, 22.011], [8.392, 6.241, 19.626], [9.943, 4.354, 22.301], [9.944, 2.923, 23.829], [8.19, 4.776, 18.25], [10.003, 4.66, 20.107], [6.74, 3.364, 18.733], [2.944, 4.356, 22.301], [9.867, 10.288, 20.091], [2.951, 8.174, 23.822], [6.553, 8.383, 17.684], [9.951, 0.482, 23.78], [10.039, 3.719, 18.114], [6.308, 7.034, 19.328], [2.945, 2.924, 23.828], [2.95, 9.607, 22.297], [8.203, 0.509, 21.823], [4.698, 5.76, 21.816], [10.178, 7.168, 19.732], [1.196, 1.771, 23.4], [2.952, 0.483, 23.765], [6.189, 1.736, 19.721], [3.04, 6.862, 19.122], [6.499, 9.716, 20.166], [8.41, 3.133, 15.047], [6.447, 4.356, 22.303], [8.194, 3.231, 22.008], [1.194, 7.022, 23.4], [0.914, 2.357, 18.864], [4.69, 9.166, 18.114], [8.195, 5.759, 21.819], [1.226, 5.994, 19.766], [4.791, 4.332, 18.236], [5.535, 7.142, 16.518], [1.193, 0.513, 21.819], [7.108, 0.019, 17.739], [6.454, 9.607, 22.298], [9.029, 6.751, 16.005], [1.438, 4.703, 18.186], [3.538, 1.046, 16.154], [7.682, 1.03, 15.32], [0.753, 9.749, 16.251], [6.634, 4.458, 12.359], [3.123, 7.724, 16.899], [7.874, 5.086, 15.396], [7.961, 10.03, 13.354], [4.673, 1.201, 17.589], [2.503, 10.191, 15.694], [9.993, 10.381, 15.24], [6.311, 1.108, 16.549], [1.407, 4.558, 15.079], [7.847, 8.795, 15.812], [2.794, 2.609, 16.402], [6.076, 0.788, 12.791], [5.209, 5.407, 12.913], [8.344, 7.405, 17.896], [1.108, 10.252, 17.867], [9.727, 2.866, 13.508], [5.401, 5.04, 15.627], [3.174, 1.654, 19.616]]}, "structure_after_r2SCAN": {"cell_angstrom": [10.5, 10.5, 29.0], "elements": "O O Si O O O O Si O O O Si O O O Si O Si Si O O O O O O O Si O Si Si O O O Si O O Si O Si O Si O O O O Si O O Si O Si O O O O Si O O Si O O Si Si O O Si Si O Si Si O O O O Hf O O O O O O O O O Hf Hf O Hf Hf O O Hf O Hf O O O Hf O Hf Hf O O O O O O Hf Hf O O O Hf Hf O O Hf O Hf O O Hf O O O Hf O O O O Hf Hf O Hf O O O Hf O O O O Hf Hf O Ge O Ge Ge La O O O O O Ge La O O La O O O O La O", "tags": "1000100110000110010010110010011010101111100110011111001110000100111100112212111222122212111221121121212122212211121212112222122111122211211121211111111111111111111111", "positions_angstrom": [[6.447, 9.22, 9.816], [10.329, 9.98, 5.389], [3.38, 1.358, 6.092], [6.757, 5.049, 8.286], [0.659, 9.469, 9.968], [6.169, 8.656, 5.589], [4.841, 9.188, 7.771], [8.53, 9.999, 14.674], [3.593, 7.233, 11.926], [3.032, 5.545, 5.164], [8.821, 7.913, 5.465], [7.364, 7.682, 6.132], [7.902, 3.769, 6.317], [0.115, 8.647, 12.473], [2.92, 2.273, 10.25], [0.332, 0.782, 6.208], [10.494, 8.426, 7.498], [4.065, 2.119, 9.116], [10.331, 9.633, 8.587], [9.469, 2.91, 8.313], [8.313, 7.452, 10.218], [4.723, 3.605, 8.913], [5.161, 5.849, 10.281], [5.084, 0.88, 9.562], [10.488, 4.592, 6.609], [1.016, 7.548, 5.198], [10.026, 3.82, 9.542], [3.54, 8.05, 5.826], [9.413, 3.357, 6.753], [3.71, 8.851, 11.705], [6.557, 3.686, 10.695], [0.295, 0.471, 7.811], [10.273, 2.917, 10.821], [10.304, 8.426, 5.867], [4.909, 9.458, 12.538], [1.853, 0.997, 5.772], [0.823, 9.753, 11.575], [9.468, 7.08, 14.105], [3.119, 2.978, 11.733], [8.942, 4.964, 9.845], [0.239, 2.279, 12.223], [9.912, 2.078, 5.885], [6.963, 6.157, 5.829], [7.816, 5.688, 12.134], [0.892, 4.579, 9.079], [3.625, 4.202, 5.93], [1.872, 6.428, 7.33], [2.365, 9.676, 12.033], [7.744, 8.514, 9.169], [3.858, 9.059, 10.095], [5.837, 4.576, 9.521], [0.226, 0.694, 11.984], [3.558, 1.579, 7.699], [3.666, 2.724, 5.241], [3.168, 4.606, 11.504], [5.026, 9.745, 9.263], [4.395, 2.396, 12.463], [4.324, 0.111, 5.625], [2.386, 6.914, 5.846], [5.187, 4.408, 6.298], [7.48, 7.823, 7.732], [0.141, 7.122, 13.0], [4.714, 9.126, 6.17], [2.556, 3.998, 7.154], [1.439, 6.427, 13.601], [8.837, 6.124, 10.955], [4.23, 5.804, 11.64], [1.744, 2.786, 12.616], [6.7, 4.818, 6.675], [1.29, 4.928, 7.566], [10.264, 6.28, 11.643], [8.769, 9.744, 8.965], [6.57, 5.896, 23.54], [1.32, 8.65, 21.78], [2.95, 3.424, 18.322], [1.312, 5.922, 21.588], [10.04, 3.016, 16.131], [1.196, 8.192, 16.133], [6.966, 3.108, 13.412], [4.824, 8.652, 21.768], [4.823, 0.677, 21.583], [6.571, 0.646, 23.536], [3.382, 5.752, 15.657], [3.068, 5.897, 23.534], [10.073, 9.77, 22.077], [8.318, 1.933, 23.173], [5.241, 0.95, 14.977], [8.319, 7.182, 23.17], [1.405, 0.674, 19.425], [3.01, 9.909, 19.946], [3.105, 4.664, 19.979], [4.82, 1.935, 23.166], [4.819, 3.4, 21.777], [4.792, 0.281, 19.326], [6.545, 4.736, 20.034], [10.07, 8.335, 23.605], [6.808, 2.878, 16.486], [8.161, 0.666, 19.466], [6.568, 8.337, 23.592], [4.864, 5.973, 19.484], [4.82, 7.187, 23.161], [10.221, 5.592, 16.429], [6.568, 3.087, 23.601], [8.69, 2.444, 18.684], [1.316, 3.398, 21.777], [10.067, 5.893, 23.54], [8.326, 8.647, 21.78], [8.551, 6.379, 19.44], [10.065, 4.517, 22.07], [10.067, 3.085, 23.598], [8.248, 4.915, 18.043], [10.116, 4.827, 19.875], [6.844, 3.461, 18.543], [3.067, 4.518, 22.07], [10.006, 10.408, 19.89], [3.073, 8.336, 23.591], [6.715, 8.465, 17.553], [10.073, 0.644, 23.549], [10.117, 3.863, 17.94], [6.47, 7.168, 19.22], [3.068, 3.086, 23.597], [3.073, 9.769, 22.066], [8.326, 0.671, 21.592], [4.821, 5.922, 21.584], [10.33, 7.318, 19.545], [1.318, 1.933, 23.169], [3.074, 0.645, 23.534], [6.326, 1.831, 19.515], [3.197, 6.981, 18.854], [6.629, 9.84, 19.949], [8.499, 3.052, 14.911], [6.57, 4.518, 22.071], [8.316, 3.393, 21.777], [1.317, 7.184, 23.169], [1.043, 2.566, 18.744], [4.863, 9.253, 17.888], [8.317, 5.921, 21.588], [1.379, 6.163, 19.503], [4.921, 4.43, 18.024], [5.898, 7.037, 16.406], [1.316, 0.675, 21.588], [7.291, 0.088, 17.56], [6.577, 9.77, 22.066], [8.719, 6.649, 15.838], [1.532, 4.859, 17.891], [3.719, 1.231, 15.904], [7.872, 1.019, 15.185], [0.953, 9.876, 16.029], [6.695, 4.393, 12.302], [3.41, 7.862, 16.564], [7.822, 4.972, 15.146], [8.03, 10.047, 13.17], [4.834, 1.242, 17.352], [2.648, 10.428, 15.454], [10.126, 10.298, 14.988], [6.456, 1.12, 16.356], [1.401, 4.746, 15.045], [7.886, 8.833, 15.62], [3.068, 2.839, 16.182], [6.172, 0.764, 12.513], [5.259, 5.314, 12.865], [8.508, 7.538, 17.747], [1.084, 10.593, 17.586], [9.796, 2.833, 13.403], [5.393, 4.892, 15.5], [3.313, 1.779, 19.329]]}, "run_times": ["melt and quench of 2 cells with the learned potential PET-MAD, 64 runs (166 atoms): 2,904 to 7,029 s each on 4 vCPUs (AMD EPYC, Intel Xeon).", "r²SCAN relaxation, 128 runs (166 atoms): 100 to 1,535 s each on 16 vCPUs (AMD EPYC, Intel Xeon).", "HSE06 single point, 4 runs (166 atoms): 404 to 807 s each on 16 vCPUs (AMD EPYC, Intel Xeon)."]}